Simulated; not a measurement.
{"formula": "BaReH9", "space_group": "P6_3/mmc", "property": "electronic permittivity and Born charges", "method": {"name": "HSE06 perturbation theory, with the ions held, on the structure from r²SCAN", "program": "dft", "known_error": "In our tests of HSE06 on 19 crystals without moments, the electronic permittivity was typically 2% from the measured one, and at worst 35% too low."}, "notes": ["The indices and the reflectance, at normal incidence, hold well below the gap and above the vibrations, and the polarisability is by Clausius and Mossotti's relation. A single permittivity is a mean over directions, and the single index and the reflectance follow from the mean electronic permittivity. The principal indices are listed lowest first, and the birefringence is their spread.", "Tensors have x along a and y in the plane of a and b, and a Born tensor is that of the atom at its site's listed position, with a row for each direction of the field. An element's sites are numbered in the structure's order.", "The structure's stability wasn't tested in HSE06.", "The values leave out spin–orbit coupling.", "The remaining notes are on the crystal's structure and ground state.", "The gap in r²SCAN is typically 20 to 30% too narrow, by our tests.", "With spin–orbit coupling a gap in r²SCAN is usually too narrow, so it needn't be nearer the real one than the gap without."], "values": {"electronic_permittivity": 3.53, "refractive_index": 1.88, "principal_refractive_indices": [1.858, 1.858, 1.919], "birefringence": 0.06, "reflectance_below_the_gap": 0.093, "electronic_polarisability_Å3_per_formula_unit": 12.4, "electronic_permittivity_tensor": [[3.45, 0, 0], [0, 3.45, 0], [0, 0, 3.68]], "born_charges_e": [{"site": "Ba", "mean": 2.77, "tensor": [[2.63, 0, 0], [0, 2.63, 0], [0, 0, 3.03]]}, {"site": "Re", "mean": -1.47, "tensor": [[-1.51, 0, 0], [0, -1.51, 0], [0, 0, -1.39]]}, {"site": "H1", "mean": -0.1, "tensor": [[0.23, 0, 0], [0, -0.65, 0], [0, 0, 0.12]]}, {"site": "H2", "mean": -0.17, "tensor": [[0.08, 0, 0], [0, -0.25, 0.46], [0, 0.49, -0.33]]}]}, "structure": {"cell": {"a": 5.202, "c": 9.664}, "sites": [["Ba", "2a", 0, 0, 0], ["Re", "2c", "1/3", "2/3", 0.25], ["H", "6h", 0.1493, 0.2986, 0.25], ["H", "12k", 0.4672, 0.9344, 0.1262]], "relaxed_in": "r²SCAN", "starting_structure": "a calculated one from the Materials Project"}, "ground_state": {"method": "r²SCAN", "program": "dft", "energy_above_hull_meV_per_atom": 0, "magnetic_order": "none"}, "run_times": {"this_property": ["HSE06 single point (22 atoms, 18 k-points): 7 s on 16 vCPUs (AMD EPYC).", "HSE06 DFPT permittivity and Born charges with their ground state (22 atoms, 18 k-points, further k-points of its own for the field's response): 26 s on 16 vCPUs (AMD EPYC).", "Together these used 8.8 vCPU-minutes."]}}